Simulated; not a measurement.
{"formula": "Y3Ga4", "space_group": "Cmcm", "property": "electric field gradients and quadrupole couplings", "method": {"name": "r²SCAN", "program": "dft", "known_error": "In our tests on 74 crystals, 83 quadrupole couplings of various elements lay typically 10% from the measured ones, and within 25% four times in five, though small ones can be far off."}, "notes": ["The gradients are for atoms at rest. Vzz is the tensor's principal value of largest size. A coupling is the size of eQVzz/h, for the isotope's tabulated quadrupole moment Q (Stone, IAEA, INDC(NDS)-0833, 2021). A site's number counts its element's sites in the structure's order."], "caution": "Some of these results are doubtful; see the notes after them.", "structure": {"cell": {"a": 4.14, "b": 10.805, "c": 13.89}, "sites": [["Y", "4c", 0, 0.0012, 0.25], ["Y", "8f", 0, 0.2946, 0.1013], ["Ga", "4a", 0, 0, 0], ["Ga", "4c", 0, 0.7237, 0.25], ["Ga", "8f", 0, 0.4179, 0.6009]], "relaxed_in": "r²SCAN", "starting_structure": "a calculated one from the Alexandria database"}, "values": {"sites": {"Y1": {"Vzz_1e21_V_per_m2": 4.94, "asymmetry": 0.6}, "Y2": {"Vzz_1e21_V_per_m2": -2.09, "asymmetry": 0.66}, "Ga1": {"Vzz_1e21_V_per_m2": -2.41, "asymmetry": 0.28, "Vzz_axis": "at 89° to its shortest bond (to Ga)", "isotope": "69Ga", "quadrupole_coupling_size_MHz": 9.99, "highest_NQR_line_MHz": 5.06}, "Ga2": {"Vzz_1e21_V_per_m2": 3.76, "asymmetry": 0.14, "Vzz_axis": "along c", "isotope": "69Ga", "quadrupole_coupling_size_MHz": 15.6, "highest_NQR_line_MHz": 7.81}, "Ga3": {"Vzz_1e21_V_per_m2": -8.25, "asymmetry": 0.01, "Vzz_axis": "at 88° to its shortest bond (to Ga)", "isotope": "69Ga", "quadrupole_coupling_size_MHz": 34.1, "highest_NQR_line_MHz": 17.1}}}, "ground_state": {"method": "r²SCAN", "program": "dft", "energy_above_hull_meV_per_atom": 77, "magnetic_order": "none"}, "notes_on_the_results": {"notes": ["By Löwdin's projections, Ga1's p orbital along the axis of Vzz holds 0.91 electrons, and the two across it 0.72 each on average; Ga2's p orbital along the axis of Vzz holds 0.75 electrons, and the two across it 0.91 each on average; Ga3's p orbital along the axis of Vzz holds 1.00 electrons, and the two across it 0.72 each on average. These counts move charge from anions to cations, so they compare only between sites with like neighbours, and to about 0.03 electron. In our tests such counts followed large changes of a gradient, but not always those of about 10%.", "At Y1 and Y2, a coarser mesh of k-points may change the gradient by up to a quarter, or by 0.04 × 10²¹ V/m² where it is small.", "The remaining notes are on the crystal's structure and ground state.", "Another structure of this formula, one from our own calculations in space group Immm, lies 75 meV per atom below the crystal."]}, "run_times": {"this_property": ["r²SCAN single point with electric field gradients, 2 runs (14 atoms): 6 s (288 k-points) and 13 s (648 k-points) on 16 vCPUs (AMD EPYC).", "r²SCAN single point (14 atoms, 288 k-points): 20 s on 16 vCPUs (Intel Xeon).", "Together these used 10 vCPU-minutes."]}}